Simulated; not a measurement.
{"formula": "ZnTaO3F", "space_group": "P-1", "property": "quasiparticle band gap", "method": {"name": "G₀W₀ from r²SCAN with the DFT code's correction for the incomplete basis and the self-energy's off-diagonal terms, without phonons or spin–orbit coupling, but for the values that name the coupling", "program": "The DFT code, with the basis correction and the off-diagonal terms from", "known_error": "In our tests on 8 compounds of Zn, G₀W₀ from r²SCAN with the basis correction and the self-energy's diagonal alone missed 4 measured band gaps by 0.3 eV on average (by 11% in the median) and by 0.6 at worst, and was too wide in 3 and too narrow in 1. It lay from 0.13 eV below to 1.20 eV above the 4 measured optical gaps, which excitons can lower, and differed from them by 18% in the median. Spin–orbit coupling was included in those tests. This record also has the off-diagonal terms, which usually narrow the gaps of Zn's oxides. With them and with spin–orbit coupling, in 3 compounds of Zn, G₀W₀ from r²SCAN missed 3 measured band gaps by 0.2 eV on average (by 9% in the median) and by 0.3 at worst, and was too wide in 2 and too narrow in 1."}, "notes": ["For the gap with spin–orbit coupling, each band edge is moved as the coupling moves it in r²SCAN.", "Excitons absorb light below this gap: by some tens of meV in a covalent semiconductor, by up to several tenths of an eV in an oxide, and by 1 to 4 eV where molecular ions or separate groups, such as NO₂⁻ or VO₄³⁻, hold them.", "Coordinates of k are in the reciprocal axes of the conventional cell."], "caution": "Some of these results are doubtful; see the notes after them.", "values": {"band_gap_eV": 6.81, "gap_type": "indirect", "valence_top_at": "zone-boundary point k = (0.5, 0.5, 0.5)", "conduction_bottom_at": "zone-boundary point k = (0, 0.5, 0.5)", "least_direct_gap_eV": 7.03, "least_direct_gap_at": "zone-boundary point k = (0, 0.5, 0)", "numerical_error_eV": 0.26, "quasiparticle_weight_at_valence_top": null, "quasiparticle_weight_at_conduction_bottom": 0.81, "gap_between_the_same_states_in_r²SCAN_eV": null, "gap_between_the_same_states_with_bare_exchange_eV": null, "band_gap_with_spin_orbit_eV": 6.79, "least_direct_gap_with_spin_orbit_eV": 7.01}, "structure": {"cell": {"a": 3.788, "b": 6.655, "c": 6.503, "alpha": 69.05, "beta": 88.51, "gamma": 87.3}, "sites": [["Zn", "2i", 0.1253, 0.3488, 0.2076], ["Ta", "2i", 0.2494, 0.1603, 0.7856], ["O", "2i", 0.212, 0.384, 0.9021], ["O", "2i", 0.2431, 0.3097, 0.4955], ["O", "2i", 0.2504, 0.9191, 0.1417], ["F", "2i", 0.2679, 0.8665, 0.739]], "relaxed_in": "r²SCAN", "starting_structure": "a calculated one from the Open Quantum Materials Database"}, "ground_state": {"method": "r²SCAN", "program": "dft", "energy_above_hull_meV_per_atom": 33, "band_gap_eV": 4.74, "band_gap_with_spin_orbit_eV": 4.72, "magnetic_order": "none"}, "notes_on_the_results": {"notes": ["In r²SCAN the valence-band top is at a point near k = (0.51, 0.39, −0.1), where G₀W₀'s band is too near its own top to tell which is higher.", "On 45 k-points, with the screening and the empty bands cut off at 100 eV, G₀W₀'s gap is an unconverged 6.80 eV between the two states that form the edges with the basis correction, but before the bands mix. Extrapolating the mesh, from 16 and 45 points, changes that by 0.00 eV. The DFT code's own correction for the incomplete basis, taken from two further runs on that finer mesh, one without it and one with it and with the program's own choice of bands and screening cutoff, changes it by +0.15 eV. The self-energy's off-diagonal terms, which let the bands mix, are from one more run on that mesh, and change the gap by −0.14 eV. An edge lies between the mesh's points, where the correction is interpolated. The numerical error is about ±0.26 eV, mostly from the basis. The basis's share of that error isn't measured for this crystal, but is taken as 40% of the correction, and at least 0.25 eV. That of the mixing isn't estimated, and is left out.", "The correction brings another state to the valence top, at a k-point that only the coarser mesh has, so its change is estimated from like states. Its weight Z and the gaps between the same states aren't given.", "Where r²SCAN mixes Zn's filled 3d levels into the valence top, the off-diagonal terms can undo part of that and raise the top, though no second code has checked by how much.", "The weights Z, the gaps between the same states and any remark on the bands' order are for the states before they mix.", "The compact d levels of Zn converge very slowly with the basis in GW, so where they form a band edge, the gap rests on the DFT code's correction for that basis, and may be off by a few tenths of an eV. Its accuracy isn't established for Zn, where the error may be larger.", "Spin–orbit coupling changes r²SCAN's gap by under 0.02 eV.", "The quasiparticle equation is linearised, but for the off-diagonal terms' effect, which is the difference between its roots with and without them. The weights Z are from the runs without the basis correction.", "The DFT code gives the quasiparticle levels and their correction for the basis, and our own scripts extrapolate them in k-points and interpolate them onto a denser mesh of k-points."]}, "run_times": {"this_property": ["G₀W₀@r²SCAN quasiparticle energies with their ground state (12 atoms, 16 k-points, 397 bands, 100 eV screening cutoff): 37 s on 4 vCPUs (Intel Xeon).", "G₀W₀@r²SCAN quasiparticle energies with their ground state (12 atoms, 45 k-points, 397 bands, 100 eV screening cutoff): 21 s on 16 vCPUs (AMD EPYC).", "r²SCAN single point with band energies, 2 runs (12 atoms, 54 k-points): 12 s (bands at 26 k-points) and 13 s (bands at 2 k-points) on 4 vCPUs (Intel Xeon).", "G₀W₀@r²SCAN quasiparticle energies without the basis correction, with their ground state (12 atoms, 45 k-points, 397 bands, 100 eV screening cutoff): 5.0 min on 4 vCPUs (Intel Xeon).", "G₀W₀@r²SCAN quasiparticle energies with the basis correction, with their ground state (12 atoms, 45 k-points, 280 bands, 100 eV screening cutoff): 4.6 min on 4 vCPUs (Intel Xeon).", "G₀W₀@r²SCAN quasiparticle energies with the basis correction and off-diagonal terms, with their ground state (12 atoms, 45 k-points, 280 bands, 100 eV screening cutoff): 1.7 min on 4 vCPUs (Intel Xeon).", "r²SCAN+SOC single point with band energies (12 atoms, 54 k-points, with a search for the band edges over many further k-points): 19 s on 16 vCPUs (Intel Xeon).", "Together these used 60 vCPU-minutes."]}}